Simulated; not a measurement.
{"material": "amorphous Zn₇₄Sn₁₄W₇In₅ oxide", "family": "amorphous oxide semiconductors", "design": {"base": "Zn", "second": "In", "second_percent": 5, "third": "Sn", "third_percent": 14, "fourth": "W", "fourth_percent": 7}, "nominal_atomic_percent": {"In": 2.17, "O": 56.62, "Sn": 6.07, "W": 3.04, "Zn": 32.1}, "method": "One cell of this glass, which learned potentials quenched from the melt and DFT then relaxed. One cell's values scatter about the glass's. Springs kept the hot anions from pairing. So fast a quench leaves more disorder than a real glass has, and the composition may really crystallise or unmix. VASP then calculated the cells in r²SCAN+rVV10 at one k-point, without spin. A cell counts as relaxed if no force is over 0.15 eV/Å. A learned potential proposes how the ions follow a strain or a field, and directions in which it slides are pinned. That can leave one cell's modulus a fifth too high. The moduli are Voigt's averages, an upper bound. Neighbours are counted within 1.32 times the cation's usual distance to its three nearest anions, and their means are over the cations. The mean bond length averages each kind of bond's median. The formation energy is from the elements' crystals and molecules, whose runs had their own cutoff and k-meshes, with no correction. The electrons' responses are plain r²SCAN's. ε∞ is from our DFT code, by perturbation theory on a 3×3×3 mesh, with the cells as VASP had relaxed them. The ions' part of κ is VASP's, with Born charges from a finite field at one k-point. The spectrum is VASP's, of independent electrons on a 3×3×3 mesh, with the empty bands raised by HSE06's shift. Tauc's line is fitted where α is 30,000 to 200,000 per cm, and no gap is given where it ends well below the cells' lowest transitions. The index is at 633 nm, from our DFT code's ε∞, with that spectrum's dispersion.", "check_against_measurements": {"summary": "Against measurements on dense films and bulk glasses of oxides and oxynitrides, this method's mean error, and its root-mean-square error in a change, were: density 1% low and 5% (45 cases); Young's modulus 18% low and 21% (29 cases); index 1% high and 3% (34 cases); dielectric constant κ 3% low and 37% (76 cases); Tauc gap 13% low and 23% (31 cases, and 1 with no value). Over amorphous materials of all sorts, they were 1% high and 2% for 50 bond lengths, and 1% high and 13% for 53 coordination numbers. No formation energy or thermal conductivity was compared. Those cases had ε∞ from VASP's finite field at one k-point, so the index and κ with our DFT code's ε∞ haven't been compared with measurements.", "properties": {"density": {"bar": "met", "least_change_taken_as_resolved": "12%"}, "Young's modulus": {"bar": "missed, with an error in a change of 21% (23% among films), against a bar of 11% and 64% for predicting no change", "least_change_taken_as_resolved": "26%"}, "refractive index": {"bar": "missed, with an error in a change of 4.1% among films, against a bar of 3.5% and 19% for predicting no change", "least_change_taken_as_resolved": "7%"}, "dielectric constant κ": {"bar": "missed, with an error in a change of 37% (45% among films), against a bar of 15% and 90% for predicting no change", "least_change_taken_as_resolved": "57%"}, "mean bond length": {"bar": "missed, with an error in a change of 2.7% among films, against a bar of 2% and 22% for predicting no change", "least_change_taken_as_resolved": "4%"}, "mean coordination number": {"bar": "missed, with an error in a change of 13% (15% among films), against a bar of 10% and 69% for predicting no change", "least_change_taken_as_resolved": "17%"}}}, "atoms_in_the_cell": {"In": 2, "O": 56, "Sn": 6, "W": 3, "Zn": 32}, "density_g_per_cm3": 6.07, "youngs_modulus_gpa": 89.639, "mean_coordination": 4.488, "mean_bond_length_angstrom": 1.995, "formation_energy_ev_per_atom": -1.693, "static_dielectric_constant": 14.688, "refractive_index": 2.124, "bulk_modulus_gpa": 86.728, "shear_modulus_gpa": 33.756, "electronic_dielectric_constant": 4.267, "hse06_gap_between_levels_at_gamma_ev": 2.682, "failures": [], "structure_from_the_learned_potential": {"cubic_cell_side_angstrom": 10.732, "positions_angstrom": {"In": [[2.237, 10.577, 0.002], [8.507, 5.372, 0.88]], "O": [[1.0, 0.798, 9.36], [1.779, 10.731, 1.973], [0.885, 5.159, 5.675], [6.668, 1.907, 0.678], [7.872, 7.455, 0.899], [1.669, 5.073, 2.905], [1.27, 0.079, 4.483], [6.587, 10.584, 5.514], [1.746, 3.106, 0.193], [6.021, 1.916, 8.206], [5.539, 5.03, 7.571], [3.037, 1.553, 7.611], [6.942, 5.028, 2.138], [4.244, 9.138, 0.871], [5.942, 2.946, 4.895], [7.24, 10.183, 2.061], [3.677, 10.679, 5.308], [2.051, 7.07, 7.21], [1.609, 7.875, 4.146], [9.224, 4.366, 4.251], [2.875, 2.436, 4.92], [6.536, 10.134, 10.033], [7.923, 4.536, 9.686], [0.716, 2.541, 3.089], [4.264, 3.399, 2.236], [10.667, 8.371, 1.354], [9.14, 5.094, 6.806], [9.607, 10.054, 6.514], [10.518, 5.614, 1.172], [9.741, 6.844, 3.617], [4.891, 3.972, 10.245], [9.965, 7.487, 6.109], [4.068, 5.577, 4.647], [4.789, 7.777, 6.366], [4.327, 6.931, 9.466], [1.533, 9.964, 6.807], [8.325, 2.082, 6.098], [9.74, 0.301, 1.251], [9.537, 9.145, 9.44], [0.65, 1.842, 6.369], [2.164, 8.653, 9.915], [4.307, 9.754, 8.147], [10.434, 6.509, 8.967], [2.105, 6.835, 0.925], [2.411, 4.349, 8.243], [9.09, 1.394, 8.919], [10.659, 3.688, 8.403], [9.428, 3.209, 0.941], [4.521, 6.461, 1.459], [5.701, 8.175, 3.338], [4.782, 0.451, 2.828], [9.755, 9.707, 3.789], [7.528, 7.514, 8.357], [4.03, 0.974, 10.649], [7.363, 6.324, 5.087], [8.845, 1.474, 3.523]], "Sn": [[0.698, 6.938, 2.504], [0.858, 5.492, 7.694], [5.647, 0.107, 0.976], [0.037, 0.627, 2.944], [0.551, 3.807, 1.572], [0.309, 9.068, 5.287]], "W": [[2.326, 1.034, 6.049], [9.09, 5.954, 5.109], [3.623, 7.548, 0.281]], "Zn": [[4.511, 0.78, 8.722], [5.167, 4.457, 5.805], [5.449, 7.048, 4.773], [6.303, 3.734, 8.898], [0.213, 7.91, 10.214], [8.607, 5.896, 8.497], [5.09, 9.671, 6.405], [9.115, 8.493, 7.624], [2.516, 6.538, 5.417], [6.399, 6.96, 2.092], [7.321, 0.942, 9.284], [5.775, 7.037, 7.773], [9.697, 3.039, 6.877], [6.442, 1.655, 6.348], [4.542, 2.21, 3.725], [8.27, 1.554, 1.673], [2.734, 8.709, 7.91], [1.574, 2.708, 8.957], [8.92, 9.082, 1.94], [3.602, 2.85, 0.475], [3.988, 5.038, 8.889], [7.669, 8.564, 10.057], [5.958, 3.721, 1.19], [10.67, 0.418, 7.698], [3.051, 10.388, 3.373], [1.342, 3.706, 4.554], [6.248, 9.949, 3.726], [10.004, 0.139, 10.151], [8.558, 0.265, 5.142], [9.351, 3.134, 9.732], [3.673, 5.147, 2.776], [7.917, 2.982, 4.367]]}}, "structure_relaxed_by_dft": {"cubic_cell_side_angstrom": 10.703, "positions_angstrom": {"In": [[2.231, 10.537, 0.01], [8.478, 5.36, 0.895]], "O": [[1.002, 0.783, 9.339], [1.786, 10.683, 1.979], [0.842, 5.16, 5.645], [6.65, 1.895, 0.655], [7.853, 7.435, 0.908], [1.668, 5.071, 2.903], [1.269, 0.081, 4.488], [6.587, 10.535, 5.518], [1.719, 3.104, 0.183], [6.006, 1.91, 8.18], [5.538, 5.016, 7.538], [3.029, 1.548, 7.618], [6.918, 5.011, 2.16], [4.236, 9.111, 0.879], [5.929, 2.926, 4.862], [7.229, 10.149, 2.064], [3.67, 10.639, 5.307], [2.024, 7.057, 7.189], [1.643, 7.884, 4.124], [9.222, 4.368, 4.186], [2.873, 2.432, 4.917], [6.516, 10.103, 10.01], [7.897, 4.532, 9.674], [0.731, 2.534, 3.083], [4.242, 3.387, 2.212], [10.655, 8.369, 1.339], [9.087, 5.071, 6.776], [9.579, 10.029, 6.49], [10.486, 5.615, 1.176], [9.734, 6.857, 3.602], [4.865, 3.953, 10.207], [9.949, 7.456, 6.102], [4.064, 5.55, 4.622], [4.711, 7.74, 6.329], [4.331, 6.907, 9.414], [1.531, 9.938, 6.805], [8.3, 2.083, 6.073], [9.718, 0.319, 1.252], [9.506, 9.114, 9.404], [0.637, 1.831, 6.353], [2.173, 8.614, 9.887], [4.333, 9.698, 8.153], [10.392, 6.469, 8.952], [2.103, 6.806, 0.917], [2.4, 4.333, 8.188], [9.075, 1.394, 8.898], [10.631, 3.677, 8.381], [9.389, 3.218, 0.963], [4.52, 6.432, 1.433], [5.636, 8.166, 3.334], [4.767, 0.439, 2.827], [9.742, 9.669, 3.777], [7.476, 7.51, 8.319], [4.016, 0.962, 10.631], [7.353, 6.327, 5.052], [8.835, 1.478, 3.516]], "Sn": [[0.714, 6.938, 2.492], [0.838, 5.476, 7.655], [5.63, 0.096, 0.983], [0.05, 0.624, 2.941], [0.549, 3.811, 1.58], [0.323, 9.037, 5.285]], "W": [[2.319, 1.036, 6.043], [9.082, 5.939, 5.085], [3.618, 7.529, 0.261]], "Zn": [[4.51, 0.769, 8.707], [5.16, 4.434, 5.777], [5.46, 7.01, 4.767], [6.293, 3.726, 8.872], [0.215, 7.871, 10.176], [8.554, 5.891, 8.464], [5.08, 9.633, 6.392], [9.046, 8.486, 7.581], [2.565, 6.558, 5.412], [6.373, 6.952, 2.105], [7.302, 0.967, 9.295], [5.706, 7.039, 7.767], [9.648, 3.027, 6.881], [6.421, 1.647, 6.329], [4.516, 2.202, 3.699], [8.245, 1.563, 1.672], [2.74, 8.684, 7.883], [1.578, 2.69, 8.918], [8.898, 9.037, 1.946], [3.573, 2.833, 0.462], [3.973, 5.016, 8.842], [7.644, 8.537, 10.031], [5.935, 3.721, 1.176], [10.617, 0.418, 7.691], [3.047, 10.309, 3.387], [1.346, 3.711, 4.542], [6.233, 9.925, 3.729], [9.976, 0.127, 10.134], [8.543, 0.267, 5.115], [9.344, 3.134, 9.726], [3.669, 5.141, 2.749], [7.898, 2.998, 4.344]]}}, "run_times": ["r²SCAN response to a field in our DFT code, 3 runs (97 to 99 atoms): 27 to 34 s each on one H100."]}